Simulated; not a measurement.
{"formula": "Nb4SiC2As", "space_group": "P-6m2", "property": "relaxed structure and formation energy", "method": {"name": "r²SCAN", "program": "dft", "known_error": "On alloys and other crystals with few anions or none in our tests, it missed measured formation enthalpies by 0.05 eV per atom and volumes by 1.5% on average. Its competing phases and elements may have used any of our builds. Put on one zero, their energies agreed within 0.13 meV per atom in nine of ten, but about one magnetic run in fifty ended in another state."}, "notes": ["A learned potential took the relaxation's first steps, and DFT finished it. No distortion of lower symmetry was looked for, except any that an order of spins or orbitals brings, so the crystal may be unstable against one.", "The hull is built from a list of measured and predicted phases of these elements, in the same method. Most of those were relaxed by a learned potential and then loosely by DFT, which in a few left the potential's cell as it was.", "In our tests the cohesive energies of 22 transition metals missed by 0.4 eV per atom on average, and a compound carries its elements' errors in proportion.", "The states at the Fermi level are averaged over about 0.1 eV.", "A label such as Nb1 counts that element's sites, in the structure's order.", "Our list of phases has no other structure of this formula, so none was compared."], "values": {"formation_energy_eV_per_atom": -0.674, "energy_above_hull_meV_per_atom": 40, "cohesive_energy_eV_per_atom": 6.74, "band_gap_eV": 0.0, "states_at_fermi_level_per_eV_per_atom": 0.3, "unenhanced_sommerfeld_coefficient_mJ_per_K2_per_mol_of_atoms": 0.71, "density_g_per_cm3": 7.31, "volume_Å3_per_atom": 14.16, "magnetic_order": "none", "dimensions_of_bonding": 3, "is_polar": false, "nearest_neighbours_Å": {"Nb–C": 2.23, "Nb–Si": 2.65, "Nb–As": 2.66}, "neighbours": {"Nb1": "3 C at 2.23 Å, 3 As at 2.66 Å and 9 Nb (3 at 2.99 and 6 at 3.30 Å) [NbC₃As₃ octahedron, angles 77 to 96°]", "Nb2": "3 C at 2.23 Å, 3 Si at 2.65 Å and 9 Nb (3 at 2.99 and 6 at 3.30 Å)", "Si": "6 Nb at 2.65 Å [trigonal prism]", "C": "6 Nb at 2.23 Å", "As": "6 Nb at 2.66 Å"}, "shortest_distances_of_other_pairs_Å": {"Si–Si": 3.3}, "lowest_mixture_of_other_formulas": [{"formula": "Nb2CAs", "space_group": "P6_3/mmc", "share_of_atoms": 0.5, "formation_energy_eV_per_atom": -0.753, "structure_is_from": "the Materials Project"}, {"formula": "Nb10Si6C", "space_group": "P-31m", "share_of_atoms": 0.266, "formation_energy_eV_per_atom": -0.747, "structure_is_by_analogy": true}, {"formula": "Nb6C5", "space_group": "C2/m", "share_of_atoms": 0.172, "formation_energy_eV_per_atom": -0.699, "structure_is_from": "the Materials Project"}, {"formula": "SiC", "space_group": "P6_3mc", "share_of_atoms": 0.062, "formation_energy_eV_per_atom": -0.3, "structure_is_from": "the Materials Project"}], "energy_above_that_mixture_meV_per_atom": 40}, "structure": {"cell": {"a": 3.298, "c": 12.025}, "sites": [["Nb", "2g", 0, 0, 0.3453], ["Nb", "2h", "1/3", "2/3", 0.1533], ["Si", "1a", 0, 0, 0], ["C", "2i", "2/3", "1/3", 0.2496], ["As", "1d", "1/3", "2/3", 0.5]], "relaxed_in": "r²SCAN", "before_relaxation": {"source": "a calculated one from the Open Quantum Materials Database", "space_group": "P-6m2", "cell": {"a": 3.3, "c": 12.158}, "sites": [["Nb", "2g", 0, 0, 0.3451], ["Nb", "2h", "1/3", "2/3", 0.1531], ["Si", "1a", 0, 0, 0], ["C", "2i", "2/3", "1/3", 0.2492], ["As", "1d", "1/3", "2/3", 0.5]]}}, "notes_on_the_results": {"notes": ["Through its 3 C and 3 As, Nb1 shares a face with 1 Nb, edges with 9 Nb, and corners with 9 Nb (Nb–C/As–Nb 138 to 180°). Through its 3 C, Nb2 shares edges with 3 Nb, and corners with 9 Nb (Nb–C–Nb 95 to 180°). That count leaves out Si.", "The formation energy is relative to bcc Nb, diamond Si, graphite and black As (not its usual form).", "No lower state came from starting with parallel spins."]}, "run_times": {"relaxation_and_ground_state": ["The learned potential PET-MAD, first guess at the structure, which DFT may not use (8 atoms): 12 s on 4 vCPUs (AMD EPYC).", "r²SCAN single point, 5 runs (8 atoms): from 7 s (363 k-points, light settings) to 19 s (900 k-points) on 4 vCPUs (AMD EPYC), summing to 65 s.", "r²SCAN relaxation (8 atoms, 363 k-points, 5 steps): 14 s on 4 vCPUs (AMD EPYC).", "r²SCAN single point with band energies (8 atoms, 576 k-points, bands at 184 k-points): 19 s on 4 vCPUs (AMD EPYC).", "Together these used 7.3 vCPU-minutes."]}}